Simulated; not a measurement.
{"material": "amorphous Si₉₂Y₈ oxynitride with 10% N", "family": "silicate, aluminate and oxynitride glasses", "design": {"Al": 0, "Mg": 0, "Sr": 0, "La": 0, "Y": 8, "Sc": 0, "Ta": 0, "Ti": 0, "nitrogen": 10}, "nominal_atomic_percent": {"Si": 32.09, "Y": 2.79, "O": 58.6, "N": 6.51}, "method": "A learned potential (a NEP fitted to r²SCAN) cooled 16 melts of about 400 atoms from 4166 K at 7 K/ps in LAMMPS. Anions were kept from pairing in the melts, and any percentage of N in the name is of the anions. The densities and neighbours are the potential's, at 300 K, over the 16 that stayed amorphous. The mean coordination counts the anions around a cation, which lie within 2.1 Å of Si and 3 Å of Y, or 0.1 Å more for nitrogen. The neighbours are counted in the same way. The rest are means over small cells, which the potential quenched faster. r²SCAN in the DFT code relaxed the atoms without spin, in a cell whose volume the potential had set, and HSE06 was run on the result. A gap lies between a cell's highest filled and lowest empty levels at Γ, so tail and defect states count. The formation energy is from the elements' crystals and O₂ and N₂ molecules, with no correction. The quench is many orders of magnitude faster than any real melt's, and the glass has no hydrogen or pores, so a deposited film may be denser or lighter. This composition may crystallise, unmix or lose nitrogen when it is really melted.", "check_against_measurements": {"summary": "This method's density was compared with 56 measurements on bulk silicate, aluminate and oxynitride glasses, of which 23 were new after the potential's last refit. It was 4% low on average and 11% low at worst, in the only glass with Ta, and a change between two glasses was off by 3.7% (root mean square). Only one glass had Ti, and every one with nitrogen also had Mg, Sr, Sc, Y or La. The number density is the same quantity over the known mean mass, so it has the same errors. No deposited film was compared, and nor was any gap, formation energy or coordination number.", "properties": {"density": {"bar": "met", "least_change_taken_as_resolved": "8%"}, "number density": {"bar": "met", "least_change_taken_as_resolved": "8%"}}}, "density_g_per_cm3": {"mean": 2.535, "standard_error": 0.012}, "atoms_per_nm3": {"mean": 70.07, "standard_error": 0.318}, "mean_coordination": {"mean": 4.147, "standard_error": 0.007}, "formation_energy_ev_per_atom": {"mean": -2.738, "standard_error": 0.018}, "r2scan_gap_ev": {"mean": 3.796, "standard_error": 0.181}, "hse06_gap_ev": {"mean": 4.739, "standard_error": 0.19}, "each_glass_density_g_per_cm3": [2.579, 2.619, 2.536, 2.519, 2.528, 2.636, 2.523, 2.55, 2.529, 2.511, 2.501, 2.466, 2.495, 2.596, 2.477, 2.493], "neighbours": {"Si": {"O": {"number": 3.455, "distance_angstrom": 1.631}, "N": {"number": 0.545, "distance_angstrom": 1.725}}, "Y": {"O": {"number": 5.067, "distance_angstrom": 2.361}, "N": {"number": 0.76, "distance_angstrom": 2.426}}}, "small_cells": {"asked": 6, "relaxed": 6, "with_hse06": 6, "whose_relaxation_ended_early": 0, "with_crystalline_order": 0}, "run_times": ["a learned potential's quench at 7 K/ps in LAMMPS, 4 melts to a run, 4 runs (399 to 401 atoms): 4,694 to 5,577 s each on 4 vCPUs (AMD EPYC).", "a learned potential's quench of 6 small cells in LAMMPS (80 atoms): 321 s on 4 vCPUs (AMD EPYC).", "r²SCAN relaxation, 6 runs (78 to 83 atoms): 35 to 125 s each on 16 vCPUs (AMD EPYC, Intel Xeon).", "r²SCAN single point, 6 runs (78 to 83 atoms): 6 to 9 s each on 16 vCPUs (AMD EPYC, Intel Xeon).", "HSE06 single point, 6 runs (78 to 83 atoms): 10 to 57 s each on 16 vCPUs (AMD EPYC, Intel Xeon)."]}